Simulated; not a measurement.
{"material": "amorphous As₂₆In₁₂Te₆₂", "nominal_atomic_percent": {"As": 26.0, "In": 12.0, "Te": 62.0}, "how_its_cells_were_made": "A learned potential (a NEP) cooled 6 melts of about 100 atoms (starting temperature 1200 K) at 0.7 K/ps, under 0.3 GPa, and another, PET-MAD, annealed them. VASP, in r²SCAN+rVV10 without spin, then relaxed each glass's atoms and volume at 0 K. The melts were cooled under a load, which was chosen to bring six trial glasses near their measured densities. So fast a quench leaves more disorder than a real glass has, and the composition may really crystallise or unmix.", "cell": "Number 1 of 6. One cell's values scatter about the glass's.", "atoms_in_the_cell": {"As": 26, "In": 12, "Te": 62}, "structure": {"method": "A learned potential's quench, last relaxed in r²SCAN+rVV10 by our DFT code.", "cubic_cell_side_angstrom": 14.975, "positions_angstrom": {"As": [[7.45, 0.65, 10.09], [13.23, 7.94, 10.26], [10.18, 8.57, 7.06], [4.81, 13.67, 12.96], [4.41, 10.1, 3.07], [2.56, 2.28, 8.29], [0.0, 11.16, 7.85], [5.39, 0.82, 8.67], [9.58, 10.45, 13.41], [7.75, 8.87, 7.45], [4.88, 9.87, 12.64], [12.99, 12.61, 13.75], [3.3, 13.3, 6.67], [6.1, 9.88, 14.78], [1.06, 9.2, 0.86], [12.13, 6.82, 12.23], [0.51, 3.64, 8.86], [12.48, 6.18, 8.64], [0.86, 8.43, 13.46], [4.8, 13.4, 8.62], [13.8, 12.34, 3.93], [5.63, 13.5, 0.33], [10.05, 6.33, 8.13], [9.9, 7.48, 4.85], [13.26, 11.85, 9.55], [13.56, 1.39, 3.94]], "In": [[9.18, 14.46, 13.53], [10.33, 2.68, 11.34], [0.64, 8.84, 4.74], [7.15, 12.43, 5.06], [14.27, 14.83, 13.02], [11.7, 8.26, 1.43], [12.69, 3.85, 1.31], [4.75, 7.88, 9.11], [10.7, 3.73, 5.12], [3.41, 5.37, 5.98], [6.85, 4.01, 1.34], [6.54, 1.98, 4.83]], "Te": [[1.23, 5.88, 7.67], [7.98, 4.38, 5.26], [2.52, 6.64, 10.6], [3.16, 7.13, 13.37], [9.53, 13.87, 4.49], [1.1, 3.22, 13.75], [11.71, 13.38, 1.15], [13.77, 9.07, 6.85], [6.62, 5.14, 13.78], [4.45, 3.55, 13.0], [10.59, 9.66, 3.56], [8.26, 8.44, 14.48], [14.37, 7.7, 2.27], [4.74, 13.74, 4.41], [7.92, 3.24, 10.03], [6.43, 8.12, 5.29], [10.82, 5.76, 0.32], [3.58, 12.19, 1.45], [11.53, 9.88, 9.98], [10.1, 2.08, 14.09], [9.17, 12.28, 0.41], [9.0, 5.26, 2.53], [12.17, 6.12, 4.84], [14.5, 14.43, 2.41], [7.09, 10.2, 3.26], [10.88, 13.21, 11.7], [9.12, 6.7, 10.57], [2.78, 11.24, 13.76], [12.52, 4.52, 10.75], [7.66, 11.46, 7.64], [11.46, 2.72, 7.68], [1.81, 0.54, 14.21], [14.08, 2.85, 6.79], [2.51, 13.24, 10.01], [14.32, 0.69, 10.29], [4.64, 0.83, 1.08], [4.43, 4.45, 10.45], [1.63, 0.43, 6.63], [3.54, 9.73, 7.39], [13.29, 13.61, 6.19], [5.76, 5.87, 7.44], [6.67, 0.66, 12.73], [12.0, 9.51, 13.89], [2.32, 1.08, 10.68], [11.12, 2.01, 2.9], [6.44, 11.91, 11.91], [4.7, 8.21, 1.27], [6.79, 8.33, 10.98], [7.37, 0.31, 6.94], [3.76, 2.87, 4.5], [10.73, 12.51, 6.62], [14.93, 3.39, 2.91], [1.31, 11.53, 4.28], [7.25, 1.23, 2.13], [11.29, 0.38, 9.88], [4.16, 4.29, 2.13], [14.74, 11.46, 11.65], [1.85, 10.19, 9.61], [14.94, 11.59, 0.55], [14.31, 6.29, 13.71], [13.29, 2.59, 13.79], [2.72, 7.13, 3.93]]}}, "density": {"method": "The volume that VASP's r²SCAN+rVV10 gave after the learned potential's quench.", "known_error": "It was about 4% under the measured density in 32 chalcogenide glasses and films.", "g_per_cm3": 5.56}, "thermal_conductivity": {"method": "Calculated by the harmonic theory of Allen and Feldman, in r²SCAN+rVV10 without spin, by our plane-wave PAW DFT code. That relaxed the cell's atoms again at its volume, to 0.003 eV/Å, and found its force constants by perturbation theory, at 300 eV and Γ. They were interpolated to 4×4×4 wavevectors, with the long-ranged forces of the Born charges. A mode's diffusivity sums its couplings to the others by the heat flux, and we gave that sum's delta function a Gaussian's standard deviation of 0.29 meV, which is four spacings of the lower half of the modes. The modes have Bose–Einstein statistics, and the structure is frozen at every temperature. Anharmonicity, the long free paths of sound waves, any electrons' heat and a film's interfaces are left out.", "known_error": "It usually reads low, and it failed its check on changes. For about 35 chalcogenide glasses and films at room temperature, it gave a median of about 0.75 of the measured value, and 0.6 to 1.15 for eight in ten. Most bulk selenides read about 0.7, as did Ge₂Sb₂Te₅, the best-measured film, while one laboratory's films and two Te-rich glasses mostly read high. It followed the changes among bulk Ge–Ga–Se glasses, but among like tellurides it did worse than assuming none. Other temperatures are unchecked, and many such glasses soften or crystallise below 600 K.", "at_300_k_w_per_m_k": 0.14, "along_x_y_and_z_at_300_k_w_per_m_k": [0.141, 0.135, 0.143], "by_temperature_w_per_m_k": {"100 K": 0.132, "150 K": 0.136, "200 K": 0.138, "250 K": 0.139, "300 K": 0.14, "400 K": 0.14, "500 K": 0.14, "600 K": 0.141}}, "dielectric_response": {"method": "Perturbation theory in r²SCAN+rVV10 by our DFT code, on one shifted k-point, with the ions' part from the harmonic modes at Γ. One soft mode can dominate that part in a cell.", "known_error": "These weren't checked against measurements, and defect levels in a quenched cell's gap can inflate them. In 99 chalcogenide cells the electronic constant was a median 6% above that of a method in VASP, and the static one 9%. In this cell, the program warned that the k-points may be too few for this response.", "electronic_dielectric_constant": 16.7, "static_dielectric_constant": 32.5, "mean_born_charges_e": {"As": 1.06, "In": 3.01, "Te": -1.03}}, "run_times": ["r²SCAN+rVV10 relaxation, perturbation theory with a field and Allen–Feldman sums in our DFT code (100 atoms): 3,268 s on 16 vCPUs (AMD EPYC)."]}